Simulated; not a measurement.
{"formula": "Y4Al2O9", "space_group": "P2_1/c", "property": "large polarons", "method": {"name": "r²SCAN, by Fröhlich's model and Feynman's solution of it, from the band masses, the Born charges and the vibrations at Γ", "program": "dft", "known_error": "In our tests on six simple semiconductors and halides, the electrons' coupling lay within 20% of the value that follows from measurements in five (listed by Devreese, arXiv:cond-mat/0004497) and was half of it in CuCl (whose measured phonon we took from memory), and holes, edges of d or f bands and compounds of Pb, Bi or Po weren't tested."}, "notes": ["Masses are in electron masses, at the polar phonons' energy from each band edge, and α is the Fröhlich coupling. The model leaves out short-range forces, which can trap a carrier whatever its α.", "Here k is in the reciprocal vectors of the cell that is given.", "The remaining notes are on the crystal's structure and ground state.", "The gap in r²SCAN is typically 20 to 30% too narrow, by our tests."], "values": {"electron_frohlich_coupling": 2.22, "electron_polaron_binding_meV": 151, "electron_polaron_mass_m_e": 0.8, "hole_frohlich_coupling": null, "hole_polaron_binding_meV": null, "hole_polaron_mass_m_e": null, "mean_longitudinal_polar_phonon_meV": 66}, "structure": {"cell": {"a": 7.347, "b": 10.415, "c": 11.135, "beta": 108.35}, "sites": [["Y", "4e", 0.0852, 0.117, 0.4117], ["Y", "4e", 0.2321, 0.6118, 0.7131], ["Y", "4e", 0.2764, 0.0941, 0.8051], ["Y", "4e", 0.4092, 0.6326, 0.0587], ["Al", "4e", 0.0883, 0.6801, 0.3842], ["Al", "4e", 0.4551, 0.1748, 0.1243], ["O", "4e", 0.0258, 0.5244, 0.3293], ["O", "4e", 0.0332, 0.2286, 0.7477], ["O", "4e", 0.1134, 0.7366, 0.5366], ["O", "4e", 0.1891, 0.0033, 0.6064], ["O", "4e", 0.3185, 0.7228, 0.3824], ["O", "4e", 0.3218, 0.2366, 0.9779], ["O", "4e", 0.3334, 0.0002, 0.3911], ["O", "4e", 0.4329, 0.0104, 0.1414], ["O", "4e", 0.4759, 0.2418, 0.7659]], "relaxed_in": "r²SCAN", "starting_structure": "a calculated one from the Materials Project"}, "ground_state": {"method": "r²SCAN", "program": "dft", "energy_above_hull_meV_per_atom": 22, "magnetic_order": "none"}, "notes_on_the_results": {"notes": ["ε∞ is 3.46 and ε₀ is 13.2, and 1/ε∞ − 1/ε₀, as a mean over directions, is 0.214. The longitudinal polar modes that screen most lie between 38 and 108 meV.", "Electrons, at Γ: the conductivity mass is 0.51, and α uses ⟨√m⟩² = 0.50. Summed over the polar modes, α is 2.22, and with a mean phonon of 66 meV the length √(ħ/2mω) is 10.7 Å. The polaron is bound by 151 meV, and its mass is 0.80.", "Holes, at a point near k = (0.37, 0.03, −0.54): the conductivity mass is 11, and α uses ⟨√m⟩² = 12, over 2 bands. Summed over the polar modes, α is 11.03, and with a mean phonon of 66 meV the length √(ħ/2mω) is 2.2 Å. The polaron is bound by 1040 meV, and its mass is 2500. With the band's anisotropy, the coupling adds to the polaron's mass, to first order, as α = 12.52 would in a round band. The bands' mixing, which is left out, would make the polaron heavier. By direction and band, the masses run from about 5.5 to 100 or more, so one mass stands for them only roughly. The polaron's binding and mass are unsure, since so strongly coupled a carrier may well trap itself and hop, which a large polaron's model doesn't describe. None of these numbers for the holes counts as a value, since in some directions their band turns back short of the energy at which its mass is fitted, so that the fitted masses jump from one direction to the next, and since in r²SCAN another valley, or a flat stretch of the band, lies within 0.05 eV of their edge, and the model leaves that out.", "Each band within 0.12 eV of an edge is calculated out to 0.4 Å⁻¹ from it, and interpolated smoothly between the calculated directions. The conductivity mass is from the carriers' mean squared speed in those bands, by Boltzmann's weights. Their kT is set to two fifths of the phonons' energy, so that a parabolic band's current would be carried at that energy.", "For the coupling and the range of masses, a band is taken as a parabola in each direction, which understates α and the polaron's mass where it flattens further out. Where it doesn't reach the phonons' energy, the parabola is fitted where it comes nearest to that, and is rough. In the coupling, a split-off band counts by its Boltzmann factor at 300 K, or is left out if it's over 0.04 eV away and flat in some direction. A polaron's mass is the conductivity mass times the factor that Feynman's whole solution gives for the ellipsoid that best fits its band."]}, "run_times": {"this_property": ["r²SCAN DFPT Γ-point phonons, permittivity and Born charges with their ground state (60 atoms, 12 k-points, further k-points of its own for the field's response): 6.9 min on 16 vCPUs (AMD EPYC).", "r²SCAN single point with band energies, 4 runs (60 atoms, 12 k-points): from 11 s (bands at 1 k-point) to 2.2 min (bands at 197 k-points) on 16 vCPUs (AMD EPYC), summing to 5.6 min.", "Together these used 3.3 vCPU-hours."]}}